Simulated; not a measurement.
{"formula": "FeNiIr4Ga2", "space_group": "P4/mmm", "property": "orbital make-up of the electronic states", "method": {"name": "r²SCAN, with Löwdin's projections of the states", "program": "our DFT code", "known_error": "In our tests on 61 crystals, our DFT code and VASP agreed within 0.05 eV on a centre and 1 point on a share nine times in ten, but another choice of orbitals often changes a share by 10 to 60% of itself, and typically moves a centre by 0.1 eV, or by 0.3 for an early metal's d and 0.7 for a metal's p."}, "notes": ["Our DFT code projects the states on free atoms' orbitals, made orthogonal by Löwdin's method, and our own script averages over energy, so counts and shares are approximate.", "A shell's centre is the mean energy of the middle 80% of its filled states, over all its element's atoms, and its marks are the means around their 10% and 90% points. Its count includes its share of the bonds, so a formally empty shell has one too.", "Energies are from the Fermi level, and states are counted down to −12 eV, or −17 for Ga 4s and Ga 4p. A shell may have gaps between its marks, so its centre is a mean and needn't be a level. Weight in a distant band can pull a mark far out, and the centre too.", "Densities of states are of both spins, and are converged to about 5%, except beside narrow peaks and in dips. Those at the Fermi level are averaged over about 0.1 eV, so beside a steep edge they take in its tail.", "The rest of the states lies in shells that aren't named, such as most elements' outer s, or in no orbital, as between the atoms. Most metals' empty p shells aren't projected on, so their neighbours' counts and shares take in part of that weight.", "These states are calculated without spin–orbit coupling, which would split Ir 5d.", "The remaining notes are on the crystal's structure and ground state.", "r²SCAN puts the magnetic metals Cr, Fe and Co too low in energy beside many of their compounds, so one that has been made can seem unstable, most of all where that element is among its competing phases.", "r²SCAN can give a metal moments that are too large, or that the real one lacks, and can choose the wrong order."], "structure": {"cell": {"a": 4.241, "c": 5.978}, "sites": [["Fe", "1a", 0, 0, 0], ["Ni", "1d", 0.5, 0.5, 0.5], ["Ir", "4i", 0, 0.5, 0.251], ["Ga", "1b", 0, 0, 0.5], ["Ga", "1c", 0.5, 0.5, 0]], "relaxed_in": "r²SCAN", "starting_structure": "a calculated one from the Open Quantum Materials Database"}, "values": {"filled_shells": {"Fe 3d": {"electrons_per_atom": 6.4, "centre_eV": -4.3, "lower_mark_eV": -6.2, "upper_mark_eV": -1.8}, "Ni 3d": {"electrons_per_atom": 8.6, "centre_eV": -2.57, "lower_mark_eV": -4.8, "upper_mark_eV": -1.0}, "Ir 5d": {"electrons_per_atom": 8.1, "centre_eV": -3.43, "lower_mark_eV": -6.1, "upper_mark_eV": -1.2}, "Ga 4s": {"electrons_per_atom": 1.2, "centre_eV": -8.3, "lower_mark_eV": -10.4, "upper_mark_eV": -3.0}, "Ga 4p": {"electrons_per_atom": 2.4, "centre_eV": -5.02, "lower_mark_eV": -7.8, "upper_mark_eV": -1.9}}, "states_at_the_fermi_level_per_eV_per_atom": 0.63, "mean_states_per_eV_per_atom_in_ranges_from_the_fermi_level": {"−1.5 to 0 eV": 0.68, "−0.3 to 0 eV": 0.44, "0 to 0.3 eV": 0.63, "0 to 1.5 eV": 0.74}, "shares_at_the_fermi_level_percent": {"Ir 5d": 44, "Ni 3d": 37, "Fe 3d": 11, "Ga 4p": 4, "the rest": 4}, "states_at_the_fermi_level_per_eV_per_atom_of_its_element": {"Fe 3d": 0.54, "Ni 3d": 1.87, "Ir 5d": 0.56, "Ga 4s": 0.011, "Ga 4p": 0.097}}, "ground_state": {"method": "r²SCAN", "program": "our DFT code", "energy_above_hull_meV_per_atom": 8, "magnetic_order": "ferromagnetic"}, "notes_on_the_results": {"notes": ["Within 1.5 eV of the Fermi level the density of states, per eV and atom and averaged over about 0.1 eV, is highest (1.39) at −1.20 eV. Within 1.5 eV of the Fermi level it is lowest (0.21) at −0.45 eV."]}, "run_times": {"this_property": ["Our DFT code, r²SCAN single point with density of states (8 atoms, 486 k-points, 2,816-point k-mesh for the density of states, spin-polarised): 35 s on 16 vCPUs (AMD EPYC)."]}}